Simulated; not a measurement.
{"formula": "CaMg2MnS4", "space_group": "I4/mmm", "property": "magnetocrystalline anisotropy and orbital moments", "method": {"name": "r²SCAN with spin–orbit coupling, in the projected form, by second variation", "program": "dft", "known_error": "On insulators with first-row d³ or high-spin d⁵ ions in our tests, it missed the measured anisotropy by up to 0.35 meV per magnetic atom. On eight of those in the DFT code, second variation missed by up to 0.13 meV, which was half of that crystal's measured value, and gave the wrong sign for one with a tiny anisotropy. r²SCAN has no unique form for spins that can tilt. On 60 random magnets with small cells, in the DFT code but with older PAW data and coarser k-meshes, the spin–orbit part in its multicollinear form, which we trust less, differed from the projected form's by a median of 21%, and had the other sign for 6. In the projected form, second variation came within 10% of self-consistent runs for 56 of the 58 of those that had both."}, "notes": ["The anisotropy is for 0 K, and includes the dipolar energy. We haven't tested the orbital moments against measurements.", "The remaining notes are on the crystal's structure and ground state.", "r²SCAN can choose the wrong magnetic order, or give one to a crystal that really has none."], "caution": "The crystal's structure or ground state is in some doubt; see the notes after the results.", "values": {"anisotropy_constant_MJ_per_m3": 0.037, "anisotropy_energy_meV_per_magnetic_atom": 0.035, "easy_axis": "c", "hard_axis": "[1 −1 0]", "direction_is_clear_of_the_known_error": false, "orbital_moments_μB": {"spins along c": {"Mn": 0.006}, "spins along [110]": {"Mn": 0.005}}}, "structure": {"cell": {"a": 5.374, "c": 10.542}, "sites": [["Ca", "2a", 0, 0, 0], ["Mg", "4d", 0, 0.5, 0.25], ["Mn", "2b", 0, 0, 0.5], ["S", "4c", 0, 0.5, 0], ["S", "4e", 0, 0, 0.2623]], "relaxed_in": "r²SCAN", "starting_structure": "a calculated one from the Alexandria database"}, "ground_state": {"method": "r²SCAN", "program": "dft", "energy_above_hull_meV_per_atom": 61, "magnetic_order": "antiferromagnetic"}, "notes_on_the_results": {"notes": ["In the calculated order, spins are opposed in all of the Mn–Mn pairs at 5.37 Å and in half at 6.50 Å. The real crystal's pattern can be another.", "Spin–orbit coupling is added to the collinear state by second variation. In r²SCAN the spin moments within atomic spheres are Mn ±4.31 μB. Without spin–orbit coupling, and on a rough k-mesh, the gap is about 2.4 eV.", "The easiest direction comes out as c. Spins along [110] cost 0.0354 meV per magnetic atom more, and along [1 −1 0], the hardest, 0.0473. The barrier between the first two is K = 0.0372 MJ/m³, to within about 0.0003 from the k-points and their smearing. K is less than semilocal functionals usually miss by in an insulator, so which direction is easier isn't settled. The order has less symmetry than the crystal, and this is for the domain whose spins are reversed by the shortest step along [1 −1 1] and kept by that along [111].", "In meV per magnetic atom, the energy along [110] less that along c is made of +0.0219 from spin–orbit coupling in second variation and +0.0135 from the dipolar fields between the atoms (without a sample's shape). Half the change in each element's spin–orbit energy is Ca +0.0009, Mg +0.0000, Mn +0.0174, S +0.0039. That splits what two elements cause together equally between them, and would add up to the first part if second order were exact.", "Orbital moments are means over a site's atoms, projected on orthogonalised (Löwdin) atomic orbitals, in second variation, and positive where parallel to the atom's spin.", "The dipolar part is summed over the spin density of the run without spin–orbit coupling. It leaves out each atom's field on itself, taking an atom to be all the points that lie nearest to it. With touching spheres as the atoms, it would be +0.0119 meV per magnetic atom, in place of +0.0135.", "In its projected form, r²SCAN sees the spin density only along the direction that is being tested, so a tilt of the spins away from that direction has no exchange field.", "The finest k-mesh has 360 points, with a smearing of 0.05 eV. The directions are compared by their free energies at that smearing. The PAW data and the cutoff, of 528 eV, are the defaults of the DFT code.", "The remaining notes are on the crystal's structure and ground state.", "Without a U, the gap in r²SCAN of a compound with moments on an open d shell can be several times too narrow."]}, "run_times": {"this_property": ["r²SCAN single point (16 atoms, 45 k-points, spin-polarised): 29 s on 4 vCPUs (Intel Xeon).", "NumPy and SciPy, dipolar sum over the spin density: 19 s on 4 vCPUs (Intel Xeon).", "r²SCAN single point with force-theorem magnetic anisotropy, continued from the converged state (16 atoms, 45 k-points, 360-point k-mesh for the non-self-consistent bands, spin-polarised): 6.2 min on 4 vCPUs (Intel Xeon).", "Together these used 28 vCPU-minutes."]}}